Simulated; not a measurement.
{"defect": "a dangling bond on N, backed by two Si", "passivant": "H", "place": "1.4 Å into the amorphous Si₃N₄ from interface 2, Si(001) under Si₃N₄", "stack": "Si₃N₄ on Si(001)", "series": ["one dangling bond's passivants (at H146, a dangling bond on N, backed by two Si) in a stack of Si₃N₄ on Si(001), by the passivant", "H on the dangling bonds in a stack of Si₃N₄ on Si(001)"], "model": "The clean cell has 253 atoms and is 11.5 × 11.5 Å in the plane. It repeats 19 Å of Si and 10 Å of amorphous Si₃N₄, with no vacuum. In the plane the Si has r²SCAN's lattice constant (a = 5.444 Å). The film is one small network of about 2.9 g/cm³, which stands in for the glass. 12% of its atoms are H, which its band edges and permittivity leave out. The channel's atoms with one, two and three bonds to N number 1, 6 and 2 at interface 1, and 2, 5 and 3 at interface 2. The cell has one twofold N atom and one fourfold N atom. The cell is one of 48 networks that were annealed by switching bonds under a model of springs, with 18 H atoms on chosen sorts of site. The learned potential PET-MAD relaxed the lowest, and r²SCAN chose among eight for a low energy, a clean gap, a small field in the channel and a usual density. The cell was aged until 47 anneals and pushes with PET-MAD proposed nothing that r²SCAN put 0.01 eV lower. r²SCAN then relaxed its atoms and its period. A real interface has many local structures, and this is only one.", "method": "Plane-wave PAW DFT in our DFT code, with waves that fade out about a cutoff of 510 eV and end at 561, the one k-point (¼, ¼, ¼) and 0.01 eV of Gaussian smearing. The meta-GGA r²SCAN and the screened hybrid HSE06 each relaxed all the atoms, at a fixed lattice. The learned potential PET-MAD, which knows no charge, relaxed 11 starts of the bare defect and 14 with the passivant, and proposed their forms. Rough neutral single points, and then the relaxed states' orbitals, suggested which charges could be stable with the Fermi level between about -1.5 and 2.7 eV on HSE06's scale below. No charge past ±4 was tried, nor past ±2 in a cell that differs from the clean one only by an O atom or an added H. r²SCAN relaxed the likeliest forms, and any that were built by rule, with the charge 0 or −1 when bare and 0 with the passivant. In each charge that the passivated one held, it also relaxed any new form among the lowest two that another learned potential found from those forms and 32 or more distortions. HSE06 relaxed the lowest of them, and further starts. Each charge's lowest state was then solved again with a free spin and a search for lower electronic states. A charge counts only if it stays at the defect, and its periodic images are removed by this study's own solution of Komsa and Pasquarello's model for layered dielectrics. The single points are only of the charges that HSE06 holds. So small a cell can't show a shallow level. A layer's band edges are calculated apart, in the same functional on a k-mesh, and lined up by the potential at its inner atoms. They are the bulk material's, and lack a thin layer's confinement, though a monolayer's are those of the lone sheet. A crystal's have r²SCAN's shift from spin–orbit coupling, which nothing else has, and a glass's lie in the tails of its bands. No energy has vibrations or temperature.", "known_errors": "Against 10 measured activation energies of H₂'s reaction with dangling bonds and of the H's loss, with zero-point terms, HSE06 was 0.35 eV off on average (16% of their size). That missed our marks, but beat predicting no change between like cases. The others' mean misses were: HISS 0.36 eV (17%), r²SCAN 0.39 eV (18%). At the Si and Ge of a channel, its barriers counted from H₂ in the gas were on average 0.33 eV too low (21%), and its energies to free an H atom 0.48 eV too high (18%). Some of the measured barriers count from H₂ dissolved in the oxide, which could move that first error by 0.1 eV (6%) either way. Those are all in Si, SiGe, SiC or SiO₂, and no other material's, passivant's or step's energy was checked. r²SCAN's anharmonic X–H stretches were on average 2.6% from 12 measured ones, some of them on free surfaces. That failed our check, as it did no better between like cases than predicting no change. Against 10 measured levels of dangling bonds at Si and SiC under SiO₂, HSE06 was 0.58 eV off on average (28% of the gap). That failed our check, as it did no better between like cases than predicting no change. On Si its +1/0 levels were on average 0.31 eV too low (28%), and its 0/−1 levels 0.13 eV too high (12%). On SiC those of a C adatom over a second-layer C, which may not be the measured centre, were 2.01 eV too high (62%). Against 46 measured levels of main-group defects in bulk crystals, placed in the middle of such stacks' channels, HSE06 gave a value for 43, and was 0.13 eV off on average (7% of the gap). That missed our marks, but beat predicting no change between like cases. Against 24 measured levels of transition metals placed likewise, HSE06 was 0.18 eV off on average (13% of the gap). That passed our check. Against 9 measured levels in insulators, which are less surely assigned, HSE06 gave a value for 7, and was 0.54 eV off on average (8% of the insulator's calculated gap), mostly too low. That missed our marks, but beat predicting no change between like cases. Against 36 measured valence offsets at insulators, HSE06 was 0.73 eV off on average (36% of their size), mostly too low. That missed our marks, but beat predicting no change between like cases. HSE06's isotropic hyperfine couplings were a median of 22% from 9 measured ones. That missed our marks, but beat predicting no change between like cases. This stack's HSE06 barrier for holes from Si into amorphous Si₃N₄, as a mean over its interfaces, is 0.43 eV (23%) under the median of 5 laboratories' measurements. This stack's HSE06 barrier for electrons from the valence edge of Si into amorphous Si₃N₄, as a mean over its interfaces, is 0.20 eV (6%) under one laboratory's measurement. At the nitride's K centre (a dangling bond on Si with three N behind it), HSE06 had the neutral's spin on that Si, as measured, at 6 of 6 sites, and the measured negative U at 2 of 6 sites (with no value at 1). The mean of its two levels was 1.22 eV too low (27% of the gap). This is no independent check. A 4×4 k-mesh moved r²SCAN's formation energies of seven defects by up to 0.03 eV (about 1%) in a stack on Si that is 12 Å wide, and a Si vacancy's by 0.18 eV (about 5%) in one of 11 Å. The search for forms had one round unless the method says two, and it can miss a lower one, above all in a glass. After one round, a harder search put some charge over 0.1 eV lower in r²SCAN in 18 of 70 random defects, by 0.55 eV on average (19% of those formation energies) and up to 1.3. After two, a third round did so in 8 of 50 others, by 0.47 eV on average (23% of those formation energies) and up to 1.0. A state with fewer than two unpaired electrons had our DFT code's light search for lower electronic states, and its standard one lowered none of 180 such states. In 139 defects, VASP's r²SCAN levels on the same structures differed by 0.02 eV on average (0.8% of the first layer's HSE06 gap). In 73 cases drawn at random, a wider search from another seed found a passivated form over 0.1 eV lower in r²SCAN for 21, by up to 3.44 eV (74% of its binding energy). In 69 cases, VASP's r²SCAN binding energy on the same structures differed by 0.03 eV on average (0.5%).", "notes": ["The passivated site is the clean stack's own, which was built round this H.", "In each charge the search preferred forms in which the passivant stays as a cap on that atom. One with other bonds can be lower.", "The lone interstitial: In HSE06's charge +1 it brings the new bonds N139–Si178 and N215–H254. In HSE06's charge −1 it brings the new bond Si176–H254.", "Bare: The defect may have further levels in its own layer's wider gap, since a charge whose orbital lies in the bands of Si can't be kept on it here.", "Bare: A level within about 1 eV of an edge of amorphous Si₃N₄ may be that of a carrier which the glass traps by itself, beside the defect.", "Bare: At a level outside the gap of Si, one of the two charges would in time give its carrier to those bands. It stays at the defect here, since this thin cell's gap is wider or its own atoms hold it.", "With the passivant: No other charge was run, as no form had an orbital at the defect that could take one in that range. This cell can't show a shallow level.", "With the passivant: The defect may have further levels in its own layer's wider gap, since a charge whose orbital lies in the bands of Si can't be kept on it here."], "conventions": "Edges, levels and orbitals count from each functional's own valence edge of Si, where that layer comes nearest to the bare defect, though a lone interstitial inside that layer counts from the edge at its own place. A built-in field makes that edge vary with depth, which moves any energy that changes the charge. A binding energy is what it takes to remove the passivant, and a reaction energy is negative where passivation gives energy off. An energy at an edge or at mid-gap has the Fermi level there in Si, and each defect in its lowest held charge. Atoms keep their numbers in the clean stack, added ones follow those, and z runs across the layers. Each near atom is at its periodic image nearest the defect, so a bond may cross the cell's edge. An IAO charge is an atom's charge in our DFT code's intrinsic atomic orbitals.", "band_edges_eV": {"HSE06": {"Si": {"valence": 0.0, "conduction": 1.13}, "amorphous Si₃N₄": {"valence": -1.47, "conduction": 2.98}}, "HISS": {"Si": {"valence": 0.0, "conduction": 1.41}, "amorphous Si₃N₄": {"valence": -1.75, "conduction": 3.52}}, "TASK": {"Si": {"valence": 0.0, "conduction": 1.0}, "amorphous Si₃N₄": {"valence": -1.38, "conduction": 3.13}}, "r²SCAN": {"Si": {"valence": 0.0, "conduction": 0.76}, "amorphous Si₃N₄": {"valence": -1.12, "conduction": 2.43}}, "G₀W₀ from HSE06, in the bulk crystal, on HSE06's scale, with no like correction to the defect's levels": {"known_error": "G₀W₀'s edges aren't shown to be better than the hybrids'. It has no vertex terms or vibrations, its gap of Si is 1.41 eV, or 26% over the 1.12 measured at room temperature, and a start from r²SCAN made seven crystals' gaps 6 to 15% narrower.", "Si": {"valence": -0.55, "conduction": 0.86}}}, "binding_energy_eV": {"against a free H atom": {"with both in charge 0": {"HSE06": 4.83, "HISS": 5.0}, "at the valence edge": {"HSE06": 4.51, "HISS": 4.85, "r²SCAN": 4.2}, "at mid-gap": {"HSE06": 3.95, "HISS": 4.14, "r²SCAN": 3.82}, "at the conduction edge": {"HSE06": 3.39, "HISS": 3.44, "r²SCAN": 3.44}}, "against interstitial H, as found at one place 4.3 Å into the amorphous Si₃N₄": {"at the valence edge, where HSE06 gives that the charge +1": {"HSE06": 1.76, "r²SCAN": 1.72}, "at mid-gap, where HSE06 gives that the charge +1": {"HSE06": 1.76, "r²SCAN": 1.72}, "at the conduction edge, where HSE06 gives that the charge −1": {"HSE06": 1.59, "r²SCAN": 1.6}}}, "reaction_energy_at_mid-gap_eV": {"exchanging atoms with H₂ molecules": {"HSE06": -1.68, "HISS": -1.88, "r²SCAN": -1.48}}, "effect on the gap of Si": {"bare, it has the charge −1 across the gap, as a fixed charge or an ionised acceptor; with the passivant, it is neutral across the gap": ["HSE06", "HISS", "r²SCAN"]}, "lowest_held_charges_as_the_Fermi_level_rises_through_that_gap": {"bare": {"HSE06": ["−1"], "HISS": ["−1"], "TASK": ["−1"], "r²SCAN": ["−1"]}, "passivated": {"HSE06": ["0"], "HISS": ["0"], "r²SCAN": ["0"]}}, "charge_transition_levels_eV": {"bare": {"0/−1": {"HSE06": -0.32, "HISS": -0.15, "TASK": -0.77}}, "passivated": "No deep level was found."}, "agreement_of_the_functionals": {"spread_of_the_binding_energy_at_mid-gap": "0.32 eV, or 8% of HSE06's binding energy", "all_give_the_reaction_with_the_elements_one_sign": true, "all_give_one_effect_on_the_gap": true}, "bare_at_mid-gap_in_HSE06": [{"charge": "−1", "net_spin_moment_mu_B": 0, "atoms": [{"atom": "N145", "bonds_angstrom": {"Si162": 1.617, "Si188": 1.641}, "bond_angles_degrees": [119.8], "iao_charge": -1.21, "iao_charge_in_the_clean_stack": -1.06}], "largest_move_of_a_host_atom_angstrom": {"within 5 Å": 0.28, "beyond": 0.07}, "localised_orbitals": [{"eV": -0.97, "spin": "both", "filling": 1.0, "share_on_the_near_atoms": 0.4, "largest_shares": {"N145": 0.24}}], "included_correction_for_periodic_images_eV": 0.1}], "passivated_in_HSE06": [{"charge": "0", "net_spin_moment_mu_B": 0, "atoms": [{"atom": "N145", "bonds_angstrom": {"H146": 1.009, "Si162": 1.681, "Si188": 1.696}, "bond_angles_degrees": [115.0, 119.7, 125.2], "iao_charge": -1.06, "iao_charge_in_the_clean_stack": -1.06}, {"atom": "H146", "bonds_angstrom": {"N145": 1.009}, "iao_charge": 0.32, "iao_charge_in_the_clean_stack": 0.32}], "distances_across_the_defect_angstrom": {"N145–H146": 1.01}, "largest_move_of_a_host_atom_angstrom": {"within 5 Å": 0.0, "beyond": 0.0}, "included_correction_for_periodic_images_eV": 0.0, "near_atoms_angstrom": {"N145": [0.36, 0.27, -0.23], "H146": [-0.36, -0.27, 0.23], "Si162": [1.16, -0.53, -1.47], "Si188": [0.64, 1.87, 0.24], "N147": [-0.1, -1.47, -2.07], "N220": [0.31, 1.88, 1.96], "H120": [-1.4, -1.98, 1.31], "N199": [2.58, -1.47, -0.48], "N196": [-0.47, 2.97, -0.45], "N205": [-2.37, 1.58, 1.24], "Si165": [-1.73, -1.05, -2.45], "N223": [2.7, 0.74, 1.51], "N203": [2.18, 2.25, -0.57], "Si157": [2.71, -0.95, 1.42], "N253": [1.66, 0.52, -2.75], "Si4": [-1.3, 1.63, 2.63], "H148": [0.03, -2.38, -2.51], "Si2": [-1.03, -2.17, 2.74], "Si154": [2.19, 2.13, -2.31]}}], "hydrogen's_vibrations_in_r²SCAN": {"charge": "0", "stretches_with_only_that_bond's_atoms_moving_per_cm": [{"bond": "N145–H146", "length_angstrom": 1.011, "with_H": {"harmonic": 3543, "anharmonic_fundamental": 3391}, "with_D": {"harmonic": 2589, "anharmonic_fundamental": 2507}}], "harmonic_modes_of_its_H_with_all_other_atoms_held_per_cm": [441, 1065, 3426], "their_zero_point_energy_eV": {"H": 0.306, "D": 0.216}}, "run_times": ["r²SCAN relaxation in our DFT code, 35 runs (252 to 254 atoms): 48 to 450 s each on 16 vCPUs (AMD EPYC, AMD EPYC 9755, Intel Xeon).", "search of the defect's forms with the learned potential PET-MAD, 4 runs (252 to 254 atoms): 232 to 361 s each on 16 vCPUs (AMD EPYC).", "r²SCAN single point with a search for lower states in our DFT code, 6 runs (252 to 254 atoms): 81 to 457 s each on 16 vCPUs (AMD EPYC, Intel Xeon).", "r²SCAN rough single points on the proposed forms in our DFT code, 8 runs (252 to 254 atoms): 54 to 171 s each on 16 vCPUs (AMD EPYC, Intel Xeon).", "HSE06 relaxation in our DFT code, 9 runs (252 to 254 atoms): 264 to 2,349 s each on 16 vCPUs (AMD EPYC, AMD EPYC 9755, Intel Xeon).", "HSE06 single point with a search for lower states in our DFT code, 5 runs (253 to 254 atoms): 389 to 1,078 s each on 32 vCPUs (AMD EPYC, AMD EPYC 9755, Intel Xeon).", "HSE06 relaxation in our DFT code (252 atoms): 25 s on one H100.", "HSE06 single point with a search for lower states in our DFT code, 2 runs (252 atoms): 36 to 37 s each on one H100.", "HISS single point with a search for lower states in our DFT code, 2 runs (252 atoms): 47 to 50 s each on one H100.", "HISS single point with a search for lower states in our DFT code, 2 runs (253 atoms): 376 to 435 s each on 32 vCPUs (AMD EPYC).", "TASK single point with a search for lower states in our DFT code, 2 runs (252 atoms): 10 to 13 s each on one H100.", "TASK single point with a search for lower states in our DFT code (253 atoms): 80 s on 16 vCPUs (AMD EPYC).", "relaxations with a learned potential, and not DFT, 7 runs (253 to 254 atoms): 4 to 14 s each on one shared H100.", "r²SCAN displacements of hydrogen in our DFT code (253 atoms): 459 s on 16 vCPUs (Intel Xeon 6975P-C)."]}